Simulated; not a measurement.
{"title": "The residual resistivity of NiSi (MnP type) with Pt on sites of Ni, 12.0 for each 100 of all its sites, which is 24% of its Ni sites", "composition, at.%": {"Ni": 38.0, "Si": 50.0, "Pt": 12.0}, "the perfect crystal": "NiSi (MnP type), Pnma (62)", "series": ["The residual resistivity of NiSi (MnP type) with Pt on sites of Ni", "The residual resistivity of NiSi (MnP type) with defects, about 12 for each 100 of all the crystal's sites", "The residual resistivity of silicides with Pt on sites of the other element, about 12 for each 100 of all the crystal's sites"], "method": "The Kubo–Greenwood formula, summed by our own script on the levels and velocities of plane-wave PAW DFT in VASP 6.6.1, in r²SCAN, PBEsol and LDA, all on structures that PBEsol relaxed at 400 eV on 2×2×2 k-points. Each method has one self-consistent run on each cell, on 8 other inequivalent k-points, at 400 eV, with a Gaussian smearing of 0.1 eV and the PBE PAW datasets Si, Ni and Pt. These cells have no spin, since PBEsol, begun with parallel moments, had kept none over 0.15 μB by the end of its relaxation, though its iterations can lose weak ones. A periodic cell conducts perfectly by itself, so each one's conductivity, as a mean over directions, was summed with an added scattering rate η of 0.1 to 0.5 eV (a Lorentzian's half width), and fitted to 1/(ρ + aη) + cη. The result is the cells' mean ρ, and the extrapolation is our own. The atoms are at rest, so it leaves out phonons, as well as grain boundaries, surfaces, spin–orbit coupling and localisation beyond the cell.", "structures found by": "Three supercells of different shapes each had 96 Ni and 96 Si sites. In each, 23 random Ni atoms were replaced by Pt. Each cell was shaken and relaxed on the learned potential PET-MAD, and PBEsol then relaxed its atoms and its cell. The disorder is frozen in, and wasn't annealed. We didn't calculate whether the crystal would hold so much, or would hold it in this form, so a real film may instead have other defects, clusters or a second phase.", "our tests": "We compared about 680 of our results with about 3 defects for each 100 sites, in PBEsol, with the dilute limit by another method and program, which they needn't match exactly. In hosts with ample carriers, about 530 defects with no spin gave a median of 0.99 times that limit, with four fifths between 0.78 and 1.22 times, and all between 0.3 and 2.5. Another 70 weak scatterers, whose limit is under 5 µΩ·cm, gave 0.8 to 2.3 times, and 34 that were run with spin 0.2 to 1.9. In semimetals and other hosts with few carriers, 46 gave 0.1 to 3.3 times. That leaves out the cases that we call unresolved and ten whose guests lay in another place, and no larger amount was compared. The functionals share these errors, so their spread is no bound on them.", "lab check": "This method narrowly passed its lab check on crystals. r²SCAN (or PBEsol, for three with moments) was off by a factor of 1.32 on average, where our limit for passing is 1.35, against the measured residual resistivities of 21 crystals with 2 to 26% of vacancies or solutes. It gave 0.6 to 1.3 times the measured value, but 3.5 times for one nitride whose perfect crystal is unstable. It put in the right order all ten pairs that differ only in amount, and whose measured values differ by over 20%. None had interstitials or exchanged atoms, and none was of NiAl, TiN, Ru, Mo, Rh or Ir.", "results": {"r²SCAN": {"the residual resistivity, in µΩ·cm": 22.7, "the same from each cell alone, µΩ·cm": [26.6, 19.7, 21.9], "the same from η of 0.2 to 0.6 eV, µΩ·cm": 25.7, "the same for the perfect crystal, which should give zero, µΩ·cm": 0.9, "states at the Fermi level, per eV and atom": 0.26, "the perfect crystal's states there": 0.26}, "PBEsol": {"the residual resistivity, in µΩ·cm": 21.9, "the same from each cell alone, µΩ·cm": [24.8, 18.9, 22.2], "the same from η of 0.2 to 0.6 eV, µΩ·cm": 25.1, "the same for the perfect crystal, which should give zero, µΩ·cm": 1.0, "states at the Fermi level, per eV and atom": 0.28, "the perfect crystal's states there": 0.27}, "LDA": {"the residual resistivity, in µΩ·cm": 22.2, "the same from each cell alone, µΩ·cm": [24.9, 19.0, 22.6], "the same from η of 0.2 to 0.6 eV, µΩ·cm": 25.4, "the same for the perfect crystal, which should give zero, µΩ·cm": 0.9, "states at the Fermi level, per eV and atom": 0.28, "the perfect crystal's states there": 0.27}}, "the methods' range, as % of their mean": 4, "the resistivity over the number of defects for each 100 of all the sites, µΩ·cm": {"r²SCAN": 1.9, "PBEsol": 1.8, "LDA": 1.9}, "each element's rough share of the states at the Fermi level within the atoms' spheres, in r²SCAN, %": {"Ni": 67, "Si": 20, "Pt": 13}, "the relaxed cells, in PBEsol": {"density, g/cm³": 7.88, "the perfect crystal's density, g/cm³": 6.09, "swelling over the perfect crystal with as many sites, % by volume (unsure by 0.5 points or more)": 6.4, "the largest principal strain of any cell against the perfect crystal, at equal volumes, % (unsure by up to 2 points)": 0.2, "rms move of the atoms from their sites, Å": 0.09, "shortest and typical distance from an atom of the first element to the nearest of the second, Å": {"Pt–Pt": [2.73, 2.82], "Pt–Ni": [2.63, 2.71], "Pt–Si": [2.32, 2.37], "Ni–Ni": [2.62, 2.68], "Ni–Si": [2.21, 2.28], "Si–Si": [2.52, 2.62]}}, "the first cell": {"vectors, Å": [[-0.003, 6.744, -11.388], [-10.505, -6.746, -5.697], [-10.499, 6.743, 5.691]], "atoms, Å": [["Si", -14.82, 0.83, -5.2], ["Si", -14.11, 2.61, -2.44], ["Si", -11.35, 2.43, -0.47], ["Si", -12.14, 0.84, -3.44], ["Si", -14.9, 0.92, 0.42], ["Si", -14.09, 9.27, -8.07], ["Si", -11.4, 9.24, -6.12], ["Si", -12.13, 7.52, -8.96], ["Si", -14.8, 4.22, -11.07], ["Si", -13.97, 5.97, -8.13], ["Si", -11.41, 5.95, -6.1], ["Si", -12.06, 4.28, -9.05], ["Si", -14.89, 4.23, -5.16], ["Si", -14.09, 5.9, -2.41], ["Si", -11.49, 5.99, -0.42], ["Si", -12.26, 4.2, -3.36], ["Si", -14.85, 4.26, 0.41], ["Si", -3.61, -0.78, -2.45], ["Si", -11.39, 12.69, -6.09], ["Si", -12.06, 4.3, 2.33], ["Si", -14.71, 7.52, -5.19], ["Si", -3.5, 2.52, -8.02], ["Si", -11.45, 9.28, -0.66], ["Si", -12.17, 7.58, -3.34], ["Si", -9.6, -2.45, -5.21], ["Si", -8.82, -0.86, -2.4], ["Si", -6.27, 5.9, -11.92], ["Si", -6.94, -2.53, -3.31], ["Si", -9.52, 0.92, -10.98], ["Si", -8.81, 2.59, -8.09], ["Si", -6.19, 2.55, -6.32], ["Si", -6.99, 0.81, -8.99], ["Si", -9.53, 0.8, -5.14], ["Si", -8.83, 2.49, -2.33], ["Si", -6.16, 2.51, -0.54], ["Si", -6.94, 0.75, -3.27], ["Si", -9.58, 0.78, 0.4], ["Si", -8.9, 9.26, -7.97], ["Si", -6.21, 9.27, -6.31], ["Si", -6.98, 7.55, -8.89], ["Si", -9.53, 4.23, -10.92], ["Si", -8.85, 5.92, -8.07], ["Si", -6.23, 5.89, -6.15], ["Si", -7.01, 4.24, -8.95], ["Si", -9.61, 4.27, -5.25], ["Si", -8.8, 5.93, -2.42], ["Si", -6.15, 5.9, -0.51], ["Si", -6.94, 4.32, -3.23], ["Si", -9.59, 4.22, 0.53], ["Si", -8.86, 5.89, 3.4], ["Si", -16.76, 5.88, -11.98], ["Si", -6.91, 4.2, 2.46], ["Si", -9.59, 7.54, -5.22], ["Si", -8.88, 9.27, -2.29], ["Si", -16.71, 2.5, -6.16], ["Si", -6.93, 7.49, -3.25], ["Si", -9.59, 7.55, 0.33], ["Si", -19.26, 2.42, -2.37], ["Si", -16.66, 2.5, -0.44], ["Si", -17.4, 0.93, -3.27], ["Si", -9.6, 10.99, -5.24], ["Si", -19.32, 5.89, -8.08], ["Si", -16.72, 5.84, -6.1], ["Si", -17.49, 4.26, -8.91], ["Si", -4.32, 0.75, -5.31], ["Si", -3.56, 2.52, -2.23], ["Si", -11.44, -4.23, -6.29], ["Si", -1.7, 0.74, -3.23], ["Si", -4.33, 0.89, 0.37], ["Si", -14.13, 2.51, -13.7], ["Si", -11.35, 2.52, -11.94], ["Si", -12.18, 0.75, -14.64], ["Si", -4.34, 4.22, -10.95], ["Si", -3.51, 5.91, -8.03], ["Si", -11.5, -0.84, -11.94], ["Si", -1.66, 4.21, -9.02], ["Si", -4.32, 4.3, -5.32], ["Si", -14.12, -0.86, -8.09], ["Si", -11.48, -0.92, -6.08], ["Si", -12.24, -2.48, -8.91], ["Si", -14.87, -2.5, -5.25], ["Si", -14.11, -0.93, -2.45], ["Si", -11.41, 5.85, -11.83], ["Si", -12.18, -2.43, -3.24], ["Si", -14.82, 0.72, -11.01], ["Si", -14.09, 2.44, -7.94], ["Si", -11.43, 2.6, -6.05], ["Si", -12.3, 0.78, -8.96], ["Si", -9.5, -5.97, -5.25], ["Si", -8.75, 2.54, -13.69], ["Si", -6.3, 2.63, -11.89], ["Si", -17.53, 7.61, -9.05], ["Si", -9.53, -2.54, -11.02], ["Si", -8.74, -0.79, -8.11], ["Si", -6.19, -0.79, -6.14], ["Si", -17.37, 4.21, -3.42], ["Ni", -15.73, 0.85, -1.8], ["Ni", -13.2, 2.5, -4.62], ["Ni", -10.55, 2.53, -3.9], ["Ni", -10.52, 2.48, 1.79], ["Ni", -13.04, 7.61, -6.75], ["Ni", -15.74, 4.19, -7.42], ["Ni", -13.13, 5.87, -10.33], ["Ni", -10.51, 5.92, -9.63], ["Ni", -15.71, 4.23, -1.79], ["Ni", -13.16, 5.91, -4.6], ["Ni", -10.55, 5.91, -3.92], ["Ni", -13.14, 4.28, -1.1], ["Ni", -5.24, 4.27, -13.18], ["Ni", -13.19, 5.91, 1.06], ["Ni", -10.53, 5.94, 1.79], ["Ni", -5.22, 0.81, -7.47], ["Ni", -13.12, 9.27, -4.6], ["Ni", -10.55, 9.28, -3.9], ["Ni", -13.1, 7.53, -1.13], ["Ni", -10.44, 4.25, -13.15], ["Ni", -7.91, -0.86, -4.6], ["Ni", -5.31, -0.87, -3.94], ["Ni", -7.85, 4.25, -12.47], ["Ni", -7.94, 2.55, -10.31], ["Ni", -7.83, 0.87, -6.78], ["Ni", -10.45, 0.77, -1.82], ["Ni", -7.85, 0.81, -1.11], ["Ni", -10.45, 7.57, -7.44], ["Ni", -5.28, 2.54, 1.8], ["Ni", -7.87, 7.55, -6.76], ["Ni", -10.44, 4.26, -7.46], ["Ni", -7.94, 5.9, -10.32], ["Ni", -7.87, 4.26, -6.78], ["Ni", -7.93, 5.89, -4.62], ["Ni", -5.3, 5.88, -3.92], ["Ni", -7.84, 4.22, -1.09], ["Ni", -10.44, 10.97, -7.44], ["Ni", -15.79, -0.86, -3.92], ["Ni", -7.87, 10.96, -6.78], ["Ni", -10.47, 7.56, -1.82], ["Ni", -7.83, 7.6, -1.1], ["Ni", -10.44, 7.55, 3.95], ["Ni", -18.39, 2.54, -4.66], ["Ni", -15.8, 2.51, -3.94], ["Ni", -18.31, 0.81, -1.07], ["Ni", -10.46, 11.0, -1.8], ["Ni", -18.43, 5.88, -10.34], ["Ni", -18.33, 4.21, -6.77], ["Ni", -5.22, 0.79, -1.77], ["Ni", -2.57, 0.8, -1.08], ["Ni", -5.22, 7.56, -7.45], ["Ni", -13.07, 0.84, -12.48], ["Ni", -5.22, 4.25, -7.46], ["Ni", -2.64, 5.9, -10.29], ["Ni", -10.53, -0.86, -15.29], ["Ni", -2.57, 4.23, -6.81], ["Ni", -5.22, 4.23, -1.75], ["Ni", -13.2, -0.86, -10.35], ["Ni", -13.12, -2.47, -6.77], ["Ni", -15.71, 4.22, -13.18], ["Ni", -13.21, -0.85, -4.63], ["Ni", -10.55, -0.83, -3.9], ["Ni", -13.05, 4.2, -12.49], ["Ni", -15.72, 0.81, -7.43], ["Ni", -10.49, 2.57, -9.63], ["Ni", -13.13, 0.75, -6.73], ["Ni", -10.43, 0.79, -13.16], ["Ni", -7.88, -4.22, -4.62], ["Ni", -15.82, 2.61, 1.77], ["Ni", -7.85, 0.8, -12.46], ["Ni", -10.48, -2.53, -7.44], ["Ni", -7.91, -0.85, -10.33], ["Ni", -15.8, 5.92, -3.91], ["Pt", -13.11, 0.81, -1.15], ["Pt", -15.74, 7.61, -7.44], ["Pt", -13.13, 2.56, 1.08], ["Pt", -13.11, 4.24, -6.75], ["Pt", -13.07, 10.99, -6.79], ["Pt", -10.5, 0.88, -7.4], ["Pt", -5.28, 2.49, -9.6], ["Pt", -7.92, 2.58, -4.63], ["Pt", -5.26, 2.52, -3.9], ["Pt", -7.9, 2.48, 1.08], ["Pt", -5.29, 5.95, -9.61], ["Pt", -10.5, 4.24, -1.77], ["Pt", -7.89, 5.94, 1.09], ["Pt", -7.93, 9.27, -4.62], ["Pt", -15.76, 2.48, -9.61], ["Pt", -15.78, 5.88, -9.67], ["Pt", -2.62, 2.52, -4.66], ["Pt", -10.48, -4.26, -9.63], ["Pt", -13.17, -4.21, -4.63], ["Pt", -10.48, -4.23, -3.9], ["Pt", -10.54, -0.83, -9.66], ["Pt", -13.08, 2.54, -10.34], ["Pt", -7.84, -2.54, -6.78]]}, "run_times": ["relaxations with the learned potential PET-MAD, and not DFT, 4 runs (192 atoms): 35 to 1,488 s each on 4 vCPUs (AMD EPYC).", "PBEsol test for moments, in VASP, 4 runs (192 atoms): 892 to 1,920 s each on 32 vCPUs (AMD EPYC).", "PBEsol relaxation, in VASP, 4 runs (192 atoms): 1,299 to 3,178 s each on 32 vCPUs (AMD EPYC, Intel Xeon).", "r²SCAN single point with optical matrix elements, in VASP, 6 runs (192 atoms): 1,381 to 3,575 s each on 32 vCPUs (AMD EPYC, Intel Xeon).", "PBEsol single point with optical matrix elements, in VASP, 6 runs (192 atoms): 1,037 to 2,265 s each on 32 vCPUs (AMD EPYC, Intel Xeon).", "LDA single point with optical matrix elements, in VASP, 6 runs (192 atoms): 884 to 1,762 s each on 32 vCPUs (AMD EPYC, Intel Xeon)."]}